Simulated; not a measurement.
{"material": "amorphous Si₃₉La₃₁Zr₃₀ oxide", "nominal_atomic_percent": {"La": 10.9, "O": 64.85, "Si": 13.71, "Zr": 10.54}, "how_its_cells_were_made": "The learned potential PET-MAD-S 1.6 cooled 6 melts of about 100 atoms (starting temperature 3800 to 4400 K) at 84 to 97 K/ps, with its pressure corrected to DFT's, to 45% of their starting temperature, and then to 300 K in a few ps. VASP, in r²SCAN+rVV10 without spin, then relaxed each glass's atoms and volume at 0 K. Springs kept the hot anions from pairing. So fast a quench leaves more disorder than a real glass has, and the composition may really crystallise or unmix.", "cell": "Number 2 of 6. One cell's values scatter about the glass's.", "atoms_in_the_cell": {"La": 12, "O": 66, "Si": 14, "Zr": 10}, "structure": {"method": "A learned potential's quench, last relaxed in r²SCAN+rVV10 by our DFT code.", "cubic_cell_side_angstrom": 11.249, "positions_angstrom": {"La": [[3.77, 3.33, 2.32], [2.82, 7.98, 4.62], [1.28, 8.69, 8.32], [7.83, 4.13, 1.82], [7.52, 0.07, 3.46], [7.45, 10.22, 9.19], [4.96, 1.87, 7.38], [1.99, 0.6, 5.51], [5.22, 7.6, 0.86], [10.65, 3.83, 7.83], [7.0, 8.04, 4.49], [5.13, 6.49, 7.47]], "O": [[7.88, 7.91, 8.36], [3.61, 5.37, 9.03], [0.13, 10.78, 3.85], [6.82, 1.56, 5.38], [5.78, 3.24, 0.7], [7.35, 0.64, 0.94], [1.26, 6.39, 9.79], [9.36, 5.9, 8.37], [3.26, 9.22, 9.46], [7.73, 6.44, 1.01], [0.98, 4.84, 3.95], [3.07, 10.01, 3.71], [0.34, 1.57, 10.61], [10.96, 11.08, 6.32], [8.59, 5.89, 3.72], [9.34, 0.21, 10.43], [1.54, 9.26, 6.12], [3.57, 5.14, 3.99], [6.14, 10.19, 4.79], [5.99, 6.54, 9.96], [0.63, 6.4, 1.17], [4.85, 8.6, 6.2], [1.14, 11.09, 1.46], [11.25, 1.92, 2.66], [1.53, 3.72, 9.3], [4.83, 1.0, 1.89], [10.75, 4.65, 10.76], [1.3, 5.33, 7.43], [2.67, 1.24, 8.12], [10.07, 7.17, 10.56], [2.02, 3.07, 0.75], [0.85, 2.91, 5.74], [10.58, 1.36, 8.31], [8.32, 6.68, 6.13], [7.91, 8.53, 11.03], [6.04, 4.02, 8.4], [10.08, 4.76, 5.55], [9.45, 2.0, 6.01], [7.16, 8.81, 2.23], [9.3, 2.42, 0.65], [5.9, 10.68, 7.55], [9.66, 7.9, 2.05], [7.65, 4.09, 5.68], [4.29, 5.5, 0.7], [10.34, 4.38, 2.3], [8.64, 2.62, 3.74], [5.89, 4.47, 3.11], [3.21, 6.4, 6.3], [5.06, 7.11, 3.19], [8.87, 9.57, 4.58], [8.6, 11.08, 7.47], [2.64, 1.52, 3.38], [7.54, 4.44, 10.39], [3.72, 9.41, 0.87], [9.68, 0.05, 1.83], [4.12, 0.09, 5.96], [3.63, 3.27, 6.13], [0.32, 7.68, 4.18], [0.29, 10.38, 9.41], [10.3, 8.17, 7.04], [4.25, 2.66, 10.01], [5.88, 5.99, 5.31], [3.3, 0.39, 10.98], [5.45, 10.51, 10.47], [8.59, 3.14, 8.25], [6.81, 1.82, 9.64]], "Si": [[8.6, 5.33, 5.24], [0.04, 6.19, 10.91], [3.85, 10.11, 10.64], [2.01, 5.2, 8.89], [9.09, 7.23, 7.48], [5.13, 5.62, 3.93], [8.04, 2.57, 5.27], [8.91, 0.87, 0.62], [8.26, 8.02, 1.3], [7.34, 3.32, 9.15], [5.23, 10.19, 6.16], [9.81, 0.7, 7.0], [11.23, 0.28, 2.45], [10.8, 0.49, 9.69]], "Zr": [[3.06, 11.17, 2.19], [10.78, 6.41, 2.85], [10.74, 9.31, 5.19], [10.91, 3.34, 4.18], [8.12, 6.55, 10.08], [2.33, 4.59, 5.65], [5.48, 1.33, 0.0], [5.12, 4.61, 10.44], [2.36, 1.93, 9.88], [0.05, 3.19, 0.81]]}}, "density": {"method": "The volume that VASP's r²SCAN+rVV10 gave after the learned potential's quench.", "known_error": "It was 4% from the measured density (root mean square) in 45 oxide glasses and dense films.", "g_per_cm3": 4.7}, "thermal_conductivity": {"method": "Calculated by the harmonic theory of Allen and Feldman, in r²SCAN+rVV10 without spin, by our plane-wave PAW DFT code. That relaxed the cell's atoms again at its volume, to 0.003 eV/Å, and found its force constants by perturbation theory, at 500 eV and Γ. They were interpolated to 4×4×4 wavevectors, with the long-ranged forces of the Born charges. A mode's diffusivity sums its couplings to the others by the heat flux, and we gave that sum's delta function a Gaussian's standard deviation of 1.1 meV, which is four spacings of the lower half of the modes. The modes have Bose–Einstein statistics, and the structure is frozen at every temperature. Anharmonicity, the long free paths of sound waves, any electrons' heat and a film's interfaces are left out.", "known_error": "It usually reads low, and it failed its check on films. For about 55 bulk oxide glasses at room temperature, it gave a median 0.8 of the measured value, and 0.65 to 1.1 for eight in ten. About a quarter of those were measured as diffusivities, which we multiplied by our own heat capacities. For 19 oxide and nitride films the median was 0.8 too, but that range was 0.5 to 1.6, and it predicted the changes between one laboratory's films no better than assuming none. In–Zn and In–Ga–Zn oxides read 0.45 to 0.75, and no oxide of Hf or Zr could be checked. Other temperatures are nearly unchecked, and the cold values can be much lower still, as Si₃N₄'s was at 100 K.", "at_300_k_w_per_m_k": 0.661, "along_x_y_and_z_at_300_k_w_per_m_k": [0.67, 0.614, 0.7], "by_temperature_w_per_m_k": {"100 K": 0.357, "150 K": 0.478, "200 K": 0.561, "250 K": 0.619, "300 K": 0.661, "400 K": 0.716, "500 K": 0.747, "600 K": 0.767}}, "dielectric_response": {"method": "Perturbation theory in r²SCAN+rVV10 by our DFT code, on a shifted 2×2×2 mesh, with the ions' part from the harmonic modes at Γ. One soft mode can dominate that part in a cell.", "known_error": "These weren't themselves checked against measurements. In 356 oxide cells both constants were a median 2% above those of a method in VASP, whose static constant erred by about 25% against measured oxides. That one was 1.6 to 1.8 times too high for five of nine films with much La or Zr, and only 0.4 to 0.6 of the four highest measured constants, those of Nb₂O₅, SrTa₂O₆, LaLuO₃ and a bismuth borate.", "electronic_dielectric_constant": 3.53, "static_dielectric_constant": 15.0, "mean_born_charges_e": {"La": 4.15, "O": -2.17, "Si": 3.32, "Zr": 4.72}}, "run_times": ["r²SCAN+rVV10 relaxation, perturbation theory with a field and Allen–Feldman sums in our DFT code (102 atoms): 516 s on 16 vCPUs (AMD EPYC)."]}